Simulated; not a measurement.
{"series": "Wet etching by H₂O₂, as an oxidant, with no further water molecules: Ga(OH)₂(H₂O) bound to an element of group V", "what_changes": "the group that leaves", "about": "These values are gathered from the members' own records, and the series may have further members that aren't given here. A pair of members is compared in the methods that have both. The methods disagree on it if two put it in opposite orders, each by more than any stated margin, and it's otherwise too close to tell if one is within that margin. Signs are counted likewise. A percentage is null where the mean size is within the margin. Agreement between methods doesn't show that they're right.", "quantities": [{"quantity": "the free-energy barrier at 25 °C, in kJ/mol, as the largest rise from the separate reactants, their complex or an intermediate", "methods_and_checks": ["Each cluster is a free molecule, whose name gives the bond that breaks after a dash, or as atoms 1 and 2 of its SMILES, and one step's rate isn't a film's etch rate. The functionals' values are def2-TZVPD single points by PySCF 2.15.1, in SMD water unless another continuum is named, on B3LYP-D4's structures, which a learned potential proposed, and with B3LYP-D4's vibrations. Any CCSD(T) is Psi4 1.11's DLPNO, with MP2's correction to the basis limit and ωB97M-V's solvation. The separate reactants are the cluster alone, and the etchant with its waters, each at 1 mol/L but for water, which is pure. Every method's barrier is along the path whose top is the lowest found by ωB97M-V, though it may start from a minimum beside that path, and every method's highest free energy is on that same path, which needn't be the lowest by the other methods. These calculations missed their check against measurements. ωB97M-V's barriers are 13 kJ/mol (17%) off on average for molecules in water, and order 49 of 53 clearly different pairs rightly, but its differences are about as far off as the measured ones are large. Against films' etch rates it's 27 kJ/mol (30%) off for Si, Ge and their compounds, and 44 (54%) too low for metals' oxides. It orders only 24 of 35 clear pairs of films rightly, and wrongly makes nitride faster than silica in dilute HF, and Ge slower than Si in H₂O₂.", "A metal starts with at most four neighbours here, fewer than it has in many solids, and so may react far more easily than its film. Its levels include its uptake of water, which is taken to be fast, so they aren't like for like with a nonmetal's. It can take up only the case's own few waters, which it shares with any second metal, so it may still have too few.", "In our oxidations by peroxides, ωB97M-V is on average 14 kJ/mol (about 12% of the barrier) above CCSD(T) at 100 highest saddles whose O–O is over 1.7 Å, by up to 49, but on average level with it at 292 shorter ones. So a barrier with a long O–O is probably too high, and its choice between two mechanisms with unlike O–O lengths is unreliable.", "The products' complex is the lowest oxidised form that was found, which may lie further steps beyond the last saddle."], "members": [{"member": "Ga(OH)₂(H₂O)–PH₂", "note": "Oxidation in several steps. Its record lists a doubt.", "ωB97M-V": 99.0, "PBE0-D3(BJ)": 82.6, "r²SCAN-D4": 66.6, "LC-ωPBE-D3(BJ)": 117.0, "CCSD(T)": 95.1, "ωB97M-V in C-PCM": 93.2}, {"member": "Ga(OH)₂(H₂O)–AsH₂", "note": "Oxidation in several steps. Its record lists a doubt.", "ωB97M-V": 125.6, "PBE0-D3(BJ)": 102.2, "r²SCAN-D4": 65.5, "LC-ωPBE-D3(BJ)": 145.8, "ωB97M-V in C-PCM": 123.9}]}, {"quantity": "the path's highest free energy above the separate reactants at 25 °C, in kJ/mol", "methods_and_checks": ["Each cluster is a free molecule, whose name gives the bond that breaks after a dash, or as atoms 1 and 2 of its SMILES, and one step's rate isn't a film's etch rate. The functionals' values are def2-TZVPD single points by PySCF 2.15.1, in SMD water unless another continuum is named, on B3LYP-D4's structures, which a learned potential proposed, and with B3LYP-D4's vibrations. Any CCSD(T) is Psi4 1.11's DLPNO, with MP2's correction to the basis limit and ωB97M-V's solvation. The separate reactants are the cluster alone, and the etchant with its waters, each at 1 mol/L but for water, which is pure. Every method's barrier is along the path whose top is the lowest found by ωB97M-V, though it may start from a minimum beside that path, and every method's highest free energy is on that same path, which needn't be the lowest by the other methods. These calculations missed their check against measurements. ωB97M-V's barriers are 13 kJ/mol (17%) off on average for molecules in water, and order 49 of 53 clearly different pairs rightly, but its differences are about as far off as the measured ones are large. Against films' etch rates it's 27 kJ/mol (30%) off for Si, Ge and their compounds, and 44 (54%) too low for metals' oxides. It orders only 24 of 35 clear pairs of films rightly, and wrongly makes nitride faster than silica in dilute HF, and Ge slower than Si in H₂O₂.", "A metal starts with at most four neighbours here, fewer than it has in many solids, and so may react far more easily than its film. Its levels include its uptake of water, which is taken to be fast, so they aren't like for like with a nonmetal's. It can take up only the case's own few waters, which it shares with any second metal, so it may still have too few.", "In our oxidations by peroxides, ωB97M-V is on average 14 kJ/mol (about 12% of the barrier) above CCSD(T) at 100 highest saddles whose O–O is over 1.7 Å, by up to 49, but on average level with it at 292 shorter ones. So a barrier with a long O–O is probably too high, and its choice between two mechanisms with unlike O–O lengths is unreliable.", "The products' complex is the lowest oxidised form that was found, which may lie further steps beyond the last saddle."], "members": [{"member": "Ga(OH)₂(H₂O)–PH₂", "ωB97M-V": 99.0, "PBE0-D3(BJ)": 82.6, "r²SCAN-D4": 66.6, "LC-ωPBE-D3(BJ)": 117.0, "CCSD(T)": 95.1, "ωB97M-V in C-PCM": 93.2}, {"member": "Ga(OH)₂(H₂O)–AsH₂", "ωB97M-V": 125.6, "PBE0-D3(BJ)": 102.2, "r²SCAN-D4": 65.5, "LC-ωPBE-D3(BJ)": 145.8, "ωB97M-V in C-PCM": 123.9}]}, {"quantity": "the free energy of the whole reaction with the neutral reagent, between separate molecules with no explicit water at 25 °C, in kJ/mol", "methods_and_checks": ["Each cluster is a free molecule, whose name gives the bond that breaks after a dash, or as atoms 1 and 2 of its SMILES, and one step's rate isn't a film's etch rate. The functionals' values are def2-TZVPD single points by PySCF 2.15.1, in SMD water unless another continuum is named, on B3LYP-D4's structures, which a learned potential proposed, and with B3LYP-D4's vibrations. Any CCSD(T) is Psi4 1.11's DLPNO, with MP2's correction to the basis limit and ωB97M-V's solvation. The separate reactants are the cluster alone, and the etchant with its waters, each at 1 mol/L but for water, which is pure.", "Against eight measured equilibria, ωB97M-V's net reactions are 28 kJ/mol (109%) too favourable for the four in which HF replaces a borate's OH, and 6 (47%) off on average for the rest."], "members": [{"member": "Ga(OH)₂(H₂O)–PH₂", "ωB97M-V": -337.3, "PBE0-D3(BJ)": -322.6, "r²SCAN-D4": -328.5, "LC-ωPBE-D3(BJ)": -336.5, "CCSD(T)": -344.1, "ωB97M-V in C-PCM": -336.1}, {"member": "Ga(OH)₂(H₂O)–AsH₂", "note": "The form of [OH][Ga]([OH])(<-[OH2])[O][AsH2] that is used has OH(As)(Ga) and OH(Ga) in place of the named form's O(As)(Ga) and OH₂(Ga), since none was found that is clearly lower by ωB97M-V.", "ωB97M-V": -310.3, "PBE0-D3(BJ)": -292.1, "r²SCAN-D4": -298.9, "LC-ωPBE-D3(BJ)": -309.0, "CCSD(T)": -316.4, "ωB97M-V in C-PCM": -293.4}], "agreement": {"margin": 4.0, "all methods": {"on_each_member's_sign": {"agree": 2, "disagree": 0}, "on_each_pair's_order": {"agree": 1, "disagree": 0}}, "PBE0-D3(BJ) against ωB97M-V": {"on_each_member's_sign": {"agree": 2, "disagree": 0}, "on_each_pair's_order": {"agree": 1, "disagree": 0}, "mean_difference": 16.4, "mean_absolute_difference_as_percent_of_the_mean_size": 5.1, "mean_absolute_difference_in_changes_between_members_as_percent_of_their_mean_size": 13.0}, "r²SCAN-D4 against ωB97M-V": {"on_each_member's_sign": {"agree": 2, "disagree": 0}, "on_each_pair's_order": {"agree": 1, "disagree": 0}, "mean_difference": 10.1, "mean_absolute_difference_as_percent_of_the_mean_size": 3.1, "mean_absolute_difference_in_changes_between_members_as_percent_of_their_mean_size": 9.6}, "LC-ωPBE-D3(BJ) against ωB97M-V": {"on_each_member's_sign": {"agree": 2, "disagree": 0}, "on_each_pair's_order": {"agree": 1, "disagree": 0}, "mean_difference": 1.05, "mean_absolute_difference_as_percent_of_the_mean_size": 0.3, "mean_absolute_difference_in_changes_between_members_as_percent_of_their_mean_size": 1.9}, "CCSD(T) against ωB97M-V": {"on_each_member's_sign": {"agree": 2, "disagree": 0}, "on_each_pair's_order": {"agree": 1, "disagree": 0}, "mean_difference": -6.45, "mean_absolute_difference_as_percent_of_the_mean_size": 2.0, "mean_absolute_difference_in_changes_between_members_as_percent_of_their_mean_size": 2.6}, "ωB97M-V in C-PCM against ωB97M-V": {"on_each_member's_sign": {"agree": 2, "disagree": 0}, "on_each_pair's_order": {"agree": 1, "disagree": 0}, "mean_difference": 9.05, "mean_absolute_difference_as_percent_of_the_mean_size": 2.8, "mean_absolute_difference_in_changes_between_members_as_percent_of_their_mean_size": 58.1}}}]}